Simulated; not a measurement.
{"formula": "C13H12Cl2N4OPb", "space_group": "P-1", "property": "effective masses", "method": {"name": "r²SCAN+rVV10 without spin–orbit coupling or phonons, as the bare bands' conductivity masses, averaged over each edge's carriers at 300 K", "program": "The DFT code and BoltzTraP2 26.3.1"}, "notes": ["A carrier's mass is the harmonic mean over directions.", "The distance to the next band is the least at one k-point, among the states within 0.1 eV of the edge.", "Spin–orbit coupling on its heavy atoms can change the masses markedly.", "Coordinates of k are in the reciprocal axes of the conventional cell.", "The remaining notes are on the crystal's structure and ground state.", "The gap in r²SCAN+rVV10 is typically 20 to 30% too narrow, by our tests."], "caution": "Some of these results are doubtful; see the notes after them.", "structure": {"cell": {"a": 7.893, "b": 8.552, "c": 10.853, "alpha": 101.6, "beta": 92.59, "gamma": 94.77}, "sites": [["Pb", "2i", 0.1238, 0.1587, 0.163], ["C", "2i", 0.0049, 0.7823, 0.436], ["C", "2i", 0.0629, 0.8537, 0.3387], ["C", "2i", 0.1192, 0.6955, 0.5031], ["C", "2i", 0.123, 0.5363, 0.7743], ["C", "2i", 0.1632, 0.1991, 0.5324], ["C", "2i", 0.1767, 0.3738, 0.9305], ["C", "2i", 0.1942, 0.0479, 0.6935], ["C", "2i", 0.2437, 0.4513, 0.8396], ["C", "2i", 0.2634, 0.1139, 0.5979], ["C", "2i", 0.2755, 0.6388, 0.4425], ["C", "2i", 0.4134, 0.4344, 0.8124], ["C", "2i", 0.4286, 0.2673, 0.9639], ["C", "2i", 0.4936, 0.6593, 0.1247], ["O", "2i", 0.0274, 0.461, 0.1986], ["N", "2i", 0.0335, 0.0635, 0.7237], ["N", "2i", 0.0735, 0.6736, 0.6118], ["N", "2i", 0.183, 0.5999, 0.6779], ["N", "2i", 0.2669, 0.2852, 0.9914], ["H", "2i", 0.0448, 0.3815, 0.9525], ["H", "2i", 0.1931, 0.8474, 0.311], ["H", "2i", 0.2152, 0.2511, 0.4574], ["H", "2i", 0.2499, 0.6051, 0.3407], ["H", "2i", 0.2691, 0.9808, 0.7473], ["H", "2i", 0.3114, 0.6275, 0.6738], ["H", "2i", 0.3144, 0.5342, 0.4757], ["H", "2i", 0.3825, 0.7319, 0.4651], ["H", "2i", 0.3613, 0.6753, 0.1417], ["H", "2i", 0.3939, 0.0972, 0.5752], ["H", "2i", 0.4737, 0.4939, 0.7442], ["H", "2i", 0.4974, 0.1931, 0.015], ["Cl", "2i", 0.187, 0.8778, -0.004], ["Cl", "2i", 0.4519, 0.1969, 0.2926]], "relaxed_in": "r²SCAN+rVV10", "starting_structure": "a measured one from the Crystallography Open Database"}, "values": {"electron_mass_mₑ": 3.1, "electron_masses_by_direction_mₑ": {"at 6° from [1−11]": 1.5, "at 20° from [1−1−1]": 4.6, "at 26° from [110]": 12}, "electron_mass_within_layers_mₑ": 2.7, "electron_density_of_states_mass_mₑ": 4.1, "effective_density_of_conduction_states_at_300_K_per_cm3": 2.1e+20, "conduction_bottom_at": "zone-boundary point k = (0.5, 0, 0)", "distance_to_the_next_conduction_band_eV": 0.06, "hole_mass_mₑ": 4.5, "hole_masses_by_direction_mₑ": {"at 5° from [101]": 2.2, "at 14° from [10−1]": 5.4, "at 4° from the normal to the ac plane": 44}, "hole_mass_within_layers_mₑ": 5.5, "hole_density_of_states_mass_mₑ": 5.4, "effective_density_of_valence_states_at_300_K_per_cm3": 3.1e+20, "valence_top_at": "zone-boundary point k = (0.5, 0, 0)", "distance_to_the_next_valence_band_eV": 0.02}, "ground_state": {"method": "r²SCAN+rVV10", "program": "dft", "energy_above_hull_meV_per_atom": 222, "magnetic_order": "none"}, "notes_on_the_results": {"on_the_method": {"known_error": "We have no test on bands as narrow as its electrons' and holes', whose masses depend strongly on the functional, and whose real carriers often hop as small polarons."}}, "run_times": {"this_property": ["r²SCAN+rVV10 single point with band energies, 6 runs (66 atoms, 18 k-points): from 26 s (bands at 42 k-points) to 71 s (bands at 320 k-points) on 16 vCPUs (AMD EPYC), summing to 5.5 min.", "BoltzTraP2, band interpolation and Boltzmann transport (66 atoms, 6 bands, 699 irreducible k-points): 24 s on 4 vCPUs (AMD EPYC).", "Together these used 89 vCPU-minutes."]}}